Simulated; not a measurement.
{"formula": "K2BrCl8", "space_group": "P-1", "property": "magnetic ground state among collinear orders", "method": {"name": "r²SCAN+rVV10", "program": "dft", "known_error": "On insulators without a U in our tests, it told rightly whether a magnet has a net moment or is an antiferromagnet in 124 of 135, missed measured ordered moments by 0.4 μB on average, and gave an order to 9 of 22 that really have none. Its competing phases and elements may have used any of our builds. Put on one zero, their energies agreed within 0.13 meV per atom in nine of ten, but about one magnetic run in fifty ended in another state."}, "notes": ["The moments are spins alone, and a site's is that within a sphere whose radius is about 0.4 of its atom's shortest bond.", "A label such as Cl1 counts that element's sites, in the structure's order.", "DFT overbinds the Cl₃⁻ ion. In our test of the free ion, Cl⁻ and Cl₂ bind by 1.07 eV in CCSD(T), but by 1.50 in r²SCAN and 1.29 in HSE06. So a crystal that holds it can seem more stable than it is, by about that difference for each ion. In our tests on three salts of Br₃⁻ and I₃⁻, which are measured from the solid halogens, r²SCAN and HSE06 differed by under 0.1 eV, against 0.6 to 0.7 for those of F₃⁻."], "caution": "Some of these results are doubtful; see the notes after them.", "structure": {"cell": {"a": 4.867, "b": 7.755, "c": 8.712, "alpha": 81.84, "beta": 96.24, "gamma": 83.79}, "sites": [["K", "2i", 0.2235, 0.7449, 0.6185], ["Br", "1a", 0, 0, 0], ["Cl", "2i", -0.0545, 0.6492, 0.2923], ["Cl", "2i", 0.3392, 0.1387, 0.6029], ["Cl", "2i", 0.2112, 0.4506, 0.197], ["Cl", "2i", 0.3708, 0.798, 0.9663]], "relaxed_in": "r²SCAN+rVV10", "starting_structure": "a calculated one from the Alexandria database"}, "values": {"magnetic_order": "antiferromagnetic", "kind_of_order_is_decided_in_this_method": false, "net_moment_μB_per_formula_unit": 0.0, "site_moments_μB": {"Br": [0.17, -0.17], "Cl1": [0.03, -0.03], "Cl3": [0.04, -0.04], "Cl4": [0.13, -0.13]}, "list_of_orders": [{"order": "the ground state's order (spins opposed in all of the Br–Cl4 pairs at 3.59 Å, all of the Cl4–Cl4 pairs at 4.59 Å and all of the Br–Cl4 pairs at 8.30 Å)", "energy_meV_per_magnetic_atom": -4.0}, {"order": "spins opposed in all of the Br–Cl4 pairs at 3.59 Å, all of the Cl4–Cl4 pairs at 4.59 Å and none of the Br–Cl4 pairs at 8.30 Å", "energy_meV_per_magnetic_atom": -3.4}, {"order": "spins opposed in all of the Br–Cl4 pairs at 3.59 Å, none of the Cl4–Cl4 pairs at 4.59 Å and none of the Br–Cl4 pairs at 8.30 Å", "energy_meV_per_magnetic_atom": -3.4}, {"order": "parallel spins", "energy_meV_per_magnetic_atom": 0}]}, "ground_state": {"method": "r²SCAN+rVV10", "program": "dft", "energy_above_hull_meV_per_atom": 95}, "notes_on_the_results": {"notes": ["A second start reached a lower form with another magnetic state, so the kind of order isn't decided.", "By their coarse meshes of k-points, the list's energies can be several meV off.", "The crystal's relaxation moved far from the starting structure.", "Started from a learned potential's guess instead, DFT relaxes the crystal into another form, with space group P-1 and 27.86 Å³ per atom, which is 8 meV per atom lower. That form has no moments.", "Another structure of this formula, one from Alexandria in space group P-1 too but with its atoms arranged differently, lies 17 meV per atom below the crystal.", "Spins are parallel out to 2.33 Å, and opposed in all of the Br–Cl4 pairs at 3.59 Å and in all of the Cl4–Cl4 pairs at 3.60 Å. The spins form (101) layers 1.3 Å apart, three up and three down.", "This is the lowest state found from 23 collinear starts. The list's distances and energies, per magnetic atom, are from rougher runs with fewer k-points, on the structure relaxed from parallel spins. With the full k-points, and relaxed only where that promised a gain, this state lies 3.9 meV per magnetic atom below parallel spins. Relaxing this order promised next to no gain, so its structure is the one to which the parallel start relaxed. The list leaves out further states, from −2.8 up. The atoms that count as magnetic here are all of the Br and 1/4 of the Cl.", "In r²SCAN+rVV10, a gap as narrow as this crystal's is often half the real one, or less."]}}